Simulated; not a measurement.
{"formula": "Na2Ra2UO2S4", "space_group": "P-1", "property": "spin–orbit splittings at the band edges", "method": {"name": "r²SCAN with spin–orbit coupling", "program": "dft", "known_error": "In our tests on 11 semiconductors with no atom heavier than tellurium, r²SCAN's split-off energies were typically 5% under the measured ones (in Carrier and Wei, arXiv:cond-mat/0403409), while its gaps are usually too narrow, and its spin splittings have had only one test against measurement (Sakano et al., arXiv:1205.3005)."}, "notes": ["The bands, and so the gap, were made self-consistent with spin–orbit coupling, with no atom moved.", "The crystal has an inversion, which with time reversal keeps every level twofold, so no band's spins are split.", "Coordinates of k are in the reciprocal axes of the conventional cell.", "The remaining notes are on the crystal's structure and ground state.", "Nearly all the compounds of Ra from which the hull is built are copies of like elements' compounds, so a missing competing phase is likelier than usual.", "The gap in r²SCAN is typically 20 to 30% too narrow, by our tests."], "structure": {"cell": {"a": 6.597, "b": 6.73, "c": 6.824, "alpha": 81.03, "beta": 67.33, "gamma": 74.58}, "sites": [["Na", "2i", 0.1049, 0.4098, 0.2135], ["Ra", "2i", 0.4165, 0.8059, 0.3199], ["U", "1a", 0, 0, 0], ["O", "2i", 0.224, 0.0914, 0.0492], ["S", "2i", 0.107, 0.2014, 0.6162], ["S", "2i", 0.3079, 0.6646, 0.8322]], "relaxed_in": "r²SCAN", "starting_structure": "a guess, made by putting other elements into another crystal's structure, with its cell estimated from like compounds, by learned potentials and a fit to DFT's volumes"}, "values": {"r²SCAN_gap_without_the_coupling_eV": 1.44, "r²SCAN_gap_with_the_coupling_eV": 1.36, "valence_top_at": "near k = (0.04, −0.42, 0.06)", "conduction_bottom_at": "Γ", "valence_spin_splitting_meV": 0, "valence_spin_splitting_coefficient_α_eV_Å": 0, "conduction_spin_splitting_meV": 0, "conduction_spin_splitting_coefficient_α_eV_Å": 0}, "ground_state": {"method": "r²SCAN", "program": "dft", "energy_above_hull_meV_per_atom": 0, "magnetic_order": "none"}, "notes_on_the_results": {"notes": ["Without the coupling, neither edge is a threefold level that lies clear of the other bands, so no split-off energy is given."]}, "run_times": {"this_property": ["r²SCAN+SOC single point with band energies (11 atoms, 36 k-points, with a search for the band edges over many further k-points): 7.7 min on 16 vCPUs (Intel Xeon)."]}}